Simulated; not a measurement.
{"series": "Monolayers with Ta on the site of a cation beside a vacancy on the site of an anion", "what_changes": "the host", "about": "These values are gathered from the members' own records, and the series may have further members that aren't given here. A pair of members is compared in the methods that have both. The methods disagree on it if two put it in opposite orders, each by more than any stated margin, and it's otherwise too close to tell if one is within that margin. Signs are counted likewise. A percentage is null where the mean size is within the margin. Agreement between methods doesn't show that they're right.", "quantities": [{"quantity": "the neutral defect's formation energy, with every element from its own phase, in eV", "methods_and_checks": ["Plane-wave DFT, of single defects or pairs in free-standing monolayers, in cells of 72 to 252 sites at Γ, with no spin–orbit coupling. Each charge's lowest shape and spin was searched for, and charged cells are corrected to a lone defect. HSE06, r²SCAN+rVV10 and rev-vdW-DF2 are relaxed on their own lattices. The screened hybrid, whose exact exchange follows the sheet's screening, is a single point on HSE06's structure. X_Y is X on a site of Y, v a vacancy, ad an adatom and i an interstitial. The levels missed their lab check, by about 15% of the gap against 12 that were measured on substrates, and ordered those no better than chance. HSE06's type of doping was right in 24 of 26 cases. No formation energy was checked against a measurement."], "members": [{"member": "Ta_Mo–v_S in MoS₂", "HSE06": 2.36, "r²SCAN+rVV10": 2.48, "rev-vdW-DF2": 2.55}, {"member": "Ta_W–v_S in WS₂", "HSE06": 2.46, "r²SCAN+rVV10": 2.47, "rev-vdW-DF2": 2.49}, {"member": "Ta_W–v_Se in WSe₂", "note": "In rev-vdW-DF2 a carrier spreads over the cell, unlike in HSE06.", "HSE06": 2.1, "r²SCAN+rVV10": 2.08, "rev-vdW-DF2": 2.02}, {"member": "Ta_Mo–v_Se in MoSe₂", "HSE06": 2.41, "r²SCAN+rVV10": 2.49, "rev-vdW-DF2": 2.41}, {"member": "Ta_Mo–v_Te in MoTe₂", "HSE06": 2.17, "r²SCAN+rVV10": 2.25, "rev-vdW-DF2": 2.19}, {"member": "Ta_B–v_N in h-BN", "note": "The defect bends or strains the whole cell, so its energies depend on the cell's size, and a substrate would change them.", "HSE06": 9.77, "r²SCAN+rVV10": 9.95, "rev-vdW-DF2": 9.7}, {"member": "Ta_Hf–v_S in HfS₂", "note": "The defect overlaps its images, so this value depends on the cell's size. In r²SCAN+rVV10 it moves by +0.18 eV from Γ to the zone's boundary. In rev-vdW-DF2 a carrier spreads over the cell, unlike in HSE06.", "HSE06": 5.89, "r²SCAN+rVV10": 6.04, "rev-vdW-DF2": 5.31}, {"member": "Ta_Zr–v_S in ZrS₂", "note": "The defect overlaps its images, so this value depends on the cell's size. In r²SCAN+rVV10 it moves by +0.18 eV from Γ to the zone's boundary. In rev-vdW-DF2 a carrier spreads over the cell, unlike in HSE06.", "HSE06": 5.34, "r²SCAN+rVV10": 5.48, "rev-vdW-DF2": 4.71}, {"member": "Ta_Hf–v_Se in HfSe₂", "note": "The defect overlaps its images, so this value depends on the cell's size. In r²SCAN+rVV10 it moves by +0.29 eV from Γ to the zone's boundary. In rev-vdW-DF2 a carrier spreads over the cell, unlike in HSE06.", "HSE06": 5.46, "r²SCAN+rVV10": 5.57, "rev-vdW-DF2": 4.69}, {"member": "Ta_Zr–v_Se in ZrSe₂", "note": "The defect overlaps its images, so this value depends on the cell's size. In r²SCAN+rVV10 it moves by +0.33 eV from Γ to the zone's boundary. In r²SCAN+rVV10 and rev-vdW-DF2 a carrier spreads over the cell, unlike in HSE06.", "HSE06": 5.01, "r²SCAN+rVV10": 5.07, "rev-vdW-DF2": 4.11}, {"member": "Ta_Pt–v_Se in PtSe₂", "note": "Its reservoir is a metal that HSE06 suits poorly. The defect overlaps its images, so this value depends on the cell's size. In r²SCAN+rVV10 it moves by +0.23 eV from Γ to the zone's boundary.", "HSE06": 1.44, "r²SCAN+rVV10": 1.29, "rev-vdW-DF2": 1.2}], "agreement": {"margin": 0.1, "all methods": {"on_each_member's_sign": {"agree": 11, "disagree": 0}, "on_each_pair's_order": {"agree": 50, "disagree": 0, "too_close_to_tell": 5}}, "r²SCAN+rVV10 against HSE06": {"on_each_member's_sign": {"agree": 11, "disagree": 0}, "on_each_pair's_order": {"agree": 50, "disagree": 0, "too_close_to_tell": 5}, "mean_difference": 0.0691, "mean_absolute_difference_as_percent_of_the_mean_size": 2.5, "mean_absolute_difference_in_changes_between_members_as_percent_of_their_mean_size": 3.8}, "rev-vdW-DF2 against HSE06": {"on_each_member's_sign": {"agree": 11, "disagree": 0}, "on_each_pair's_order": {"agree": 50, "disagree": 0, "too_close_to_tell": 5}, "mean_difference": -0.275, "mean_absolute_difference_as_percent_of_the_mean_size": 7.9, "mean_absolute_difference_in_changes_between_members_as_percent_of_their_mean_size": 15.9}}}, {"quantity": "the (+1/0) level, in eV above the middle of each method's own gap", "methods_and_checks": ["Plane-wave DFT, of single defects or pairs in free-standing monolayers, in cells of 72 to 252 sites at Γ, with no spin–orbit coupling. Each charge's lowest shape and spin was searched for, and charged cells are corrected to a lone defect. HSE06, r²SCAN+rVV10 and rev-vdW-DF2 are relaxed on their own lattices. The screened hybrid, whose exact exchange follows the sheet's screening, is a single point on HSE06's structure. X_Y is X on a site of Y, v a vacancy, ad an adatom and i an interstitial. The levels missed their lab check, by about 15% of the gap against 12 that were measured on substrates, and ordered those no better than chance. HSE06's type of doping was right in 24 of 26 cases. No formation energy was checked against a measurement."], "members": [{"member": "Ta_Mo–v_S in MoS₂", "note": "HSE06's gap is 2.22 eV.", "HSE06": -1.29, "screened hybrid": -1.24, "r²SCAN+rVV10": -1.14, "rev-vdW-DF2": -1.15}, {"member": "Ta_W–v_S in WS₂", "note": "HSE06's gap is 2.36 eV.", "HSE06": -1.45, "screened hybrid": -1.41, "r²SCAN+rVV10": -1.26}, {"member": "Ta_W–v_Se in WSe₂", "note": "HSE06's gap is 2.08 eV. The defect overlaps its images, so this value depends on the cell's size. At the charge +1 the carrier is lower when spread over the cell in HSE06, where a higher state that holds it is counted.", "HSE06": -1.31, "screened hybrid": -1.26}, {"member": "Ta_Mo–v_Se in MoSe₂", "note": "HSE06's gap is 1.98 eV. The defect overlaps its images, so this value depends on the cell's size. At the charge +1 the carrier is lower when spread over the cell in HSE06, where a higher state that holds it is counted.", "HSE06": -1.29, "screened hybrid": -1.21}, {"member": "Ta_Mo–v_Te in MoTe₂", "note": "HSE06's gap is 1.57 eV. At the charge +1, r²SCAN+rVV10 has another shape or spin than HSE06, and rev-vdW-DF2 starts from that. At the charge +1 the carrier is lower when spread over the cell in r²SCAN+rVV10, where a higher state that holds it is counted.", "HSE06": -0.91, "screened hybrid": -0.85, "r²SCAN+rVV10": -0.83, "rev-vdW-DF2": -0.76}, {"member": "Ta_B–v_N in h-BN", "note": "HSE06's gap is 5.67 eV.", "HSE06": -1.5, "screened hybrid": -1.27, "r²SCAN+rVV10": -1.66, "rev-vdW-DF2": -1.51}, {"member": "Ta_Hf–v_S in HfS₂", "note": "HSE06's gap is 2.18 eV. In rev-vdW-DF2 a carrier spreads over the cell, unlike in HSE06.", "HSE06": 0.64, "screened hybrid": 0.61, "r²SCAN+rVV10": 0.5, "rev-vdW-DF2": 0.37}, {"member": "Ta_Zr–v_S in ZrS₂", "note": "HSE06's gap is 2.05 eV. In rev-vdW-DF2 a carrier spreads over the cell, unlike in HSE06.", "HSE06": 0.67, "screened hybrid": 0.65, "r²SCAN+rVV10": 0.53, "rev-vdW-DF2": 0.38}, {"member": "Ta_Hf–v_Se in HfSe₂", "note": "HSE06's gap is 1.36 eV. In rev-vdW-DF2 a carrier spreads over the cell, unlike in HSE06.", "HSE06": 0.31, "screened hybrid": 0.29, "r²SCAN+rVV10": 0.22, "rev-vdW-DF2": 0.09}, {"member": "Ta_Zr–v_Se in ZrSe₂", "note": "HSE06's gap is 1.21 eV. In r²SCAN+rVV10, rev-vdW-DF2 and r²SCAN+rVV10 with spin–orbit coupling a carrier spreads over the cell, unlike in HSE06.", "HSE06": 0.34, "screened hybrid": 0.33, "r²SCAN+rVV10": 0.25, "rev-vdW-DF2": 0.08}, {"member": "Ta_Pt–v_Se in PtSe₂", "note": "HSE06's gap is 1.98 eV.", "HSE06": 0.04, "screened hybrid": 0.1, "r²SCAN+rVV10": 0.05, "rev-vdW-DF2": 0.06}], "agreement": {"margin": 0.1, "all methods": {"on_each_member's_sign": {"agree": 8, "disagree": 0, "too_close_to_tell": 3}, "on_each_pair's_order": {"agree": 44, "disagree": 1, "too_close_to_tell": 10}}, "screened hybrid against HSE06": {"on_each_member's_sign": {"agree": 10, "disagree": 0, "too_close_to_tell": 1}, "on_each_pair's_order": {"agree": 46, "disagree": 0, "too_close_to_tell": 9}, "mean_difference": 0.0445, "mean_absolute_difference_as_percent_of_the_mean_size": 6.7, "mean_absolute_difference_in_changes_between_members_as_percent_of_their_mean_size": 7.3}, "r²SCAN+rVV10 against HSE06": {"on_each_member's_sign": {"agree": 8, "disagree": 0, "too_close_to_tell": 1}, "on_each_pair's_order": {"agree": 33, "disagree": 0, "too_close_to_tell": 3}, "mean_difference": -0.0211, "mean_absolute_difference_as_percent_of_the_mean_size": 14.7, "mean_absolute_difference_in_changes_between_members_as_percent_of_their_mean_size": 14.5}, "rev-vdW-DF2 against HSE06": {"on_each_member's_sign": {"agree": 5, "disagree": 0, "too_close_to_tell": 3}, "on_each_pair's_order": {"agree": 24, "disagree": 0, "too_close_to_tell": 4}, "mean_difference": -0.0925, "mean_absolute_difference_as_percent_of_the_mean_size": 23.9, "mean_absolute_difference_in_changes_between_members_as_percent_of_their_mean_size": 21.4}}}, {"quantity": "the (0/-1) level, in eV above the middle of each method's own gap", "methods_and_checks": ["Plane-wave DFT, of single defects or pairs in free-standing monolayers, in cells of 72 to 252 sites at Γ, with no spin–orbit coupling. Each charge's lowest shape and spin was searched for, and charged cells are corrected to a lone defect. HSE06, r²SCAN+rVV10 and rev-vdW-DF2 are relaxed on their own lattices. The screened hybrid, whose exact exchange follows the sheet's screening, is a single point on HSE06's structure. X_Y is X on a site of Y, v a vacancy, ad an adatom and i an interstitial. The levels missed their lab check, by about 15% of the gap against 12 that were measured on substrates, and ordered those no better than chance. HSE06's type of doping was right in 24 of 26 cases. No formation energy was checked against a measurement."], "members": [{"member": "Ta_Mo–v_S in MoS₂", "note": "HSE06's gap is 2.22 eV.", "HSE06": -0.27, "screened hybrid": -0.27, "r²SCAN+rVV10": -0.24, "rev-vdW-DF2": -0.32}, {"member": "Ta_W–v_S in WS₂", "note": "HSE06's gap is 2.36 eV. In r²SCAN+rVV10 with spin–orbit coupling a carrier spreads over the cell, unlike in HSE06.", "HSE06": -0.53, "screened hybrid": -0.5, "r²SCAN+rVV10": -0.43, "rev-vdW-DF2": -0.45}, {"member": "Ta_W–v_Se in WSe₂", "note": "HSE06's gap is 2.08 eV. In rev-vdW-DF2 and r²SCAN+rVV10 with spin–orbit coupling a carrier spreads over the cell, unlike in HSE06.", "HSE06": -0.49, "screened hybrid": -0.45, "r²SCAN+rVV10": -0.39, "rev-vdW-DF2": -0.38}, {"member": "Ta_Mo–v_Se in MoSe₂", "note": "HSE06's gap is 1.98 eV.", "HSE06": -0.4, "screened hybrid": -0.36, "r²SCAN+rVV10": -0.33, "rev-vdW-DF2": -0.34}, {"member": "Ta_Mo–v_Te in MoTe₂", "note": "HSE06's gap is 1.57 eV.", "HSE06": -0.22, "screened hybrid": -0.18, "r²SCAN+rVV10": -0.17, "rev-vdW-DF2": -0.19}, {"member": "Ta_B–v_N in h-BN", "note": "HSE06's gap is 5.67 eV.", "HSE06": 1.72, "screened hybrid": 1.88, "r²SCAN+rVV10": 1.38, "rev-vdW-DF2": 1.55}, {"member": "Ta_Hf–v_S in HfS₂", "note": "HSE06's gap is 2.18 eV. The defect overlaps its images, so this value depends on the cell's size. In r²SCAN+rVV10 it moves by +0.21 eV from Γ to the zone's boundary. In rev-vdW-DF2 a carrier spreads over the cell, unlike in HSE06. At the charge -1, r²SCAN+rVV10 has another shape or spin than HSE06, and rev-vdW-DF2 starts from that. At the charge -1 the carrier is lower when spread over the cell in HSE06 and r²SCAN+rVV10, where a higher state that holds it is counted.", "HSE06": 1.37, "screened hybrid": 1.37, "r²SCAN+rVV10": 1.07, "rev-vdW-DF2": 0.74}, {"member": "Ta_Zr–v_S in ZrS₂", "note": "HSE06's gap is 2.05 eV. At the charge -1 the carrier is lower when spread over the cell in HSE06, where a higher state that holds it is counted.", "HSE06": 1.27, "screened hybrid": 1.26}, {"member": "Ta_Hf–v_Se in HfSe₂", "note": "HSE06's gap is 1.36 eV. The defect overlaps its images, so this value depends on the cell's size. In r²SCAN+rVV10 it moves by +0.20 eV from Γ to the zone's boundary. At the charge -1, r²SCAN+rVV10 has another shape or spin than HSE06, and rev-vdW-DF2 starts from that. At the charge -1 the carrier is lower when spread over the cell in HSE06 and r²SCAN+rVV10, where a higher state that holds it is counted.", "HSE06": 0.97, "screened hybrid": 0.96, "r²SCAN+rVV10": 0.71}, {"member": "Ta_Zr–v_Se in ZrSe₂", "note": "No such level was found in or near the gap."}, {"member": "Ta_Pt–v_Se in PtSe₂", "note": "HSE06's gap is 1.98 eV.", "HSE06": 0.77, "screened hybrid": 0.83, "r²SCAN+rVV10": 0.79, "rev-vdW-DF2": 0.79}], "agreement": {"margin": 0.1, "all methods": {"on_each_member's_sign": {"agree": 10, "disagree": 0}, "on_each_pair's_order": {"agree": 36, "disagree": 0, "too_close_to_tell": 9}}, "screened hybrid against HSE06": {"on_each_member's_sign": {"agree": 10, "disagree": 0}, "on_each_pair's_order": {"agree": 40, "disagree": 0, "too_close_to_tell": 5}, "mean_difference": 0.035, "mean_absolute_difference_as_percent_of_the_mean_size": 4.9, "mean_absolute_difference_in_changes_between_members_as_percent_of_their_mean_size": 5.1}, "r²SCAN+rVV10 against HSE06": {"on_each_member's_sign": {"agree": 9, "disagree": 0}, "on_each_pair's_order": {"agree": 30, "disagree": 0, "too_close_to_tell": 6}, "mean_difference": -0.0589, "mean_absolute_difference_as_percent_of_the_mean_size": 18.8, "mean_absolute_difference_in_changes_between_members_as_percent_of_their_mean_size": 19.9}, "rev-vdW-DF2 against HSE06": {"on_each_member's_sign": {"agree": 8, "disagree": 0}, "on_each_pair's_order": {"agree": 22, "disagree": 0, "too_close_to_tell": 6}, "mean_difference": -0.0688, "mean_absolute_difference_as_percent_of_the_mean_size": 19.9, "mean_absolute_difference_in_changes_between_members_as_percent_of_their_mean_size": 23.7}}}]}